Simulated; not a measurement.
{"formula": "Y4SnTe2S", "space_group": "Imma", "property": "Mössbauer parameters", "of": {"nucleus": "119Sn"}, "method": {"name": "r²SCAN+rVV10", "program": "dft", "known_error": "In our tests its isomer shifts missed 27 measured ones by 0.12 mm/s on average, and its splittings were typically a quarter off, and too large for tin(II)."}, "notes": ["The parameters are for atoms at rest. Velocities are for the γ ray of 23.87 keV. The splitting has the sign of eQVzz, for the excited level's tabulated quadrupole moment Q of −132 mb (Stone, IAEA, INDC(NDS)-0833, 2021).", "The isomer shift is against CaSnO₃ or SnO₂, from the density at the nucleus by a straight line that is fitted to the measured shifts of 27 sites. How well it ranks similar crystals hasn't been tested.", "Spin–orbit coupling is left out, which can move the gradients at and beside Sn and Te. In our tests it moved some heavy elements' by next to nothing, and Bi's in Bi₂Se₃ by over half."], "values": {"sites": {"Sn": {"isomer_shift_mm_per_s": 1.87, "quadrupole_splitting_mm_per_s": 0.06, "Vzz_1e21_V_per_m2": -0.72, "asymmetry": 0.72, "Vzz_axis": "at 48° to its shortest bond (to Y)"}}}, "structure": {"cell": {"a": 8.467, "b": 8.566, "c": 12.039}, "sites": [["Y", "8h", 0, 0.0255, 0.7548], ["Y", "8i", 0.2414, 0.25, 0.9879], ["Sn", "4a", 0, 0, 0], ["Te", "4b", 0, 0, 0.5], ["Te", "4c", 0.25, 0.25, 0.25], ["S", "4d", 0.25, 0.25, 0.75]], "relaxed_in": "r²SCAN+rVV10", "starting_structure": "a calculated one from the Alexandria database"}, "ground_state": {"method": "r²SCAN+rVV10", "program": "dft", "energy_above_hull_meV_per_atom": 51, "magnetic_order": "none"}, "notes_on_the_results": {"notes": ["At Sn, a coarser mesh of k-points changes the quadrupole splitting by 0.01 mm/s.", "By Löwdin's projections, Sn's valence shell holds 1.34 s and 3.40 p electrons, of which the p orbital along the axis of Vzz holds 1.12 electrons, and the two across it 1.14 each on average. These counts move charge from anions to cations, so they compare only between sites with like neighbours, and to about 0.03 electron. In our tests an imbalance of under 0.2 electron followed the gradient poorly. In a few test crystals an s electron was worth about +3.6 mm/s of shift, and a p electron −0.4."]}, "run_times": {"this_property": ["r²SCAN+rVV10 single point with electric field gradients, 2 runs (16 atoms): 10 s (192 k-points) and 29 s (432 k-points) on 16 vCPUs.", "r²SCAN+rVV10 single point (16 atoms, 192 k-points): 15 s on 16 vCPUs (AMD EPYC).", "Together these used 14 vCPU-minutes."]}}